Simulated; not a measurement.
{"formula": "BiOS", "space_group": "I4/mmm", "property": "Seebeck coefficient against doping and temperature", "of": {"carriers": "holes"}, "method": {"name": "Boltzmann equation at a constant relaxation time, on HSE06's bands with spin–orbit coupling, as our own script fitted them to its levels and r²SCAN's", "program": "The DFT code and BoltzTraP2 26.3.1", "known_error": "In our tests on 16 doped crystals with gaps under 1 eV in r²SCAN, it missed 66 measured coefficients by 20 μV/K in the median, and nine in ten by under 70."}, "notes": ["BoltzTraP2 interpolated the bands from 613 k-points that symmetry leaves distinct, and misses further points near the edges by about 1 meV.", "Each mass is that of one parabolic band with as many holes and the same conductivity or Seebeck coefficient. Those are of the holes alone, and count the undoped crystal's own among them.", "The values without an axis are for grains of all orientations side by side.", "While one sign of carrier conducts, the coefficient depends on how the relaxation time changes with energy, and not on its length. The second set of values has scattering in proportion to the density of states, which in doped crystals missed measurements by more, nearly always falling short, and sometimes had the wrong sign.", "The highest power factor is sought among the dopings of 10¹⁷ to 10²¹ per cm³ that give the coefficient the carriers' own sign, and leave the Fermi level within 0.5 eV of the gap.", "Doping only moves the Fermi level in the static crystal's bands, which is crude at 10²¹ per cm³. Phonon drag and polarons are left out, and whether the crystal can be so doped or so heated isn't calculated.", "The remaining notes are on the crystal's structure and ground state.", "Without spin–orbit coupling, the gap in r²SCAN+rVV10 of a compound of Pb, Bi or Po can be far wider than the real one, as it is in PbTe and Bi₂Te₃.", "With spin–orbit coupling a gap in r²SCAN+rVV10 is usually too narrow, so it needn't be nearer the real one than the gap without."], "caution": "Some of these results are doubtful; see the notes after them.", "values": {"net_doping_per_cm3": [1e+18, 1e+19, 1e+20, 1e+21], "seebeck_coefficient_microvolt_per_K": {"300 K": [671, 472, 276, 92], "600 K": [733, 536, 338, 142], "900 K": [375, 563, 372, 176]}, "seebeck_coefficient_with_scattering_by_density_of_states_microvolt_per_K": {"300 K": [634, 437, 248, 88], "600 K": [698, 519, 322, 130], "900 K": [-456, 409, 355, 160]}, "seebeck_coefficient_by_axis_microvolt_per_K": {"a": {"300 K": [672, 474, 278, 92], "600 K": [735, 538, 339, 144], "900 K": [376, 565, 375, 179]}, "c": {"300 K": [664, 466, 270, 85], "600 K": [721, 523, 325, 126], "900 K": [369, 541, 350, 148]}}, "conductivity_over_relaxation_time_1e18_per_ohm_m_s": {"300 K": [0.054, 0.54, 5.3, 47], "600 K": [0.047, 0.47, 4.6, 43], "900 K": [0.071, 0.42, 4.2, 39]}, "conductivity_over_relaxation_time_by_axis_1e18_per_ohm_m_s": {"a": {"300 K": [0.071, 0.7, 6.9, 62], "600 K": [0.062, 0.61, 6.1, 57], "900 K": [0.095, 0.56, 5.5, 52]}, "c": {"300 K": [0.021, 0.21, 2.1, 17], "600 K": [0.017, 0.17, 1.7, 15], "900 K": [0.024, 0.14, 1.4, 12]}}, "undoped_seebeck_coefficient_microvolt_per_K": {"600 K": -118, "900 K": -86}, "undoped_seebeck_coefficient_with_scattering_by_density_of_states_microvolt_per_K": {"600 K": -750, "900 K": -506}, "undoped_seebeck_coefficient_by_axis_microvolt_per_K": {"a": {"600 K": -130, "900 K": -86}, "c": {"600 K": -16, "900 K": -91}}, "undoped_conductivity_over_relaxation_time_1e18_per_ohm_m_s": {"600 K": 0.0021, "900 K": 0.066}, "undoped_conductivity_over_relaxation_time_by_axis_1e18_per_ohm_m_s": {"a": {"600 K": 0.0028, "900 K": 0.088}, "c": {"600 K": 0.00065, "900 K": 0.022}}, "undoped_carriers_of_each_sign_per_cm3": {"600 K": 1.6e+16, "900 K": 5.5e+17}, "fermi_level_below_the_valence_band_top_eV": {"300 K": [-0.14, -0.08, -0.02, 0.07], "600 K": [-0.33, -0.21, -0.09, 0.06], "900 K": [-0.52, -0.36, -0.18, 0.03]}, "conductivity_mass_in_electron_masses": {"300 K": [0.52, 0.52, 0.53, 0.6], "600 K": [0.6, 0.6, 0.61, 0.66], "900 K": [0.67, 0.67, 0.68, 0.72]}, "seebeck_mass_in_electron_masses": {"300 K": [3.9, 3.9, 3.9, 3.2], "600 K": [3.2, 3.2, 3.2, 2.8], "900 K": [2.8, 2.8, 2.8, 2.6]}, "highest_power_factor_over_relaxation_time_1e10_W_per_m_K2_s": {"300 K": 53, "600 K": 91, "900 K": 120}, "doping_at_that_power_factor_per_cm3": {"300 K": 4e+20, "600 K": 7e+20, "900 K": 1e+21}, "seebeck_coefficient_at_that_power_factor_microvolt_per_K": {"300 K": 169, "600 K": 177, "900 K": 179}, "gap_of_these_bands_eV": 0.92}, "structure": {"cell": {"a": 3.915, "c": 14.578}, "sites": [["Bi", "4e", 0, 0, 0.1629], ["O", "4d", 0, 0.5, 0.25], ["S", "4e", 0, 0, 0.4291]], "relaxed_in": "r²SCAN+rVV10", "starting_structure": "a calculated one from the Alexandria database"}, "ground_state": {"method": "r²SCAN+rVV10", "program": "dft", "energy_above_hull_meV_per_atom": 81, "magnetic_order": "none"}, "notes_on_the_results": {"notes": ["The bands are r²SCAN's, corrected by a fit to HSE06's own levels at 59 k-points. Near the edges the fit misses a point that is left out of it by about 1 meV, on average.", "The bands have a gap of 0.92 eV, against a gap of 0.51 eV in r²SCAN with spin–orbit coupling.", "Within 0.3 eV of their top, the valence bands have maxima at a point near k = (0.26, 0.22, 1) (4 valleys). Here k is in the reciprocal axes of the conventional cell. Valleys with a barrier of under 15 meV between them count as one.", "The undoped crystal's own electrons and holes change the coefficient by 10 μV/K or more up to 10¹⁸ per cm³ at 900 K, and the second set's often at heavier doping and lower temperature too. Those values hang on the gap, and on giving electrons and holes the same relaxation time.", "The undoped values hang on the gap, and the coefficient above all on the assumption that electrons and holes have the same relaxation time. At 600 K they hold only for a perfect crystal, since a real one's defects can outnumber so few carriers. At 600 K the coefficient can be tens of μV/K off, since the sums count no state over 18 kT from the Fermi level. At 300 K the gap is too wide for the sums to give them."]}, "run_times": {"this_property": ["r²SCAN single point, 2 runs (6 atoms): 5 s (72 k-points) and 8 s (400 k-points) on 4 vCPUs (AMD EPYC).", "r²SCAN single point with band energies, 2 runs (6 atoms, 243 k-points): 6 s (bands at 19 k-points) and 9 s (bands at 128 k-points) on 4 vCPUs (AMD EPYC).", "r²SCAN+SOC single point with band energies, 5 runs (6 atoms, 243 k-points): from 7 s (bands at 48 k-points) to 17 s (bands at 175 k-points) on 16 vCPUs (AMD EPYC), summing to 57 s.", "r²SCAN+SOC single point with band energies, 2 runs (6 atoms, 243 k-points): 13 s (bands at 12 k-points) and 16 s (bands at 21 k-points) on 4 vCPUs (AMD EPYC).", "Gaussian-process model of a hybrid's correction to the bands, 3 runs: 2 s each on 4 vCPUs (AMD EPYC), summing to 6 s.", "HSE06+SOC single point with band energies, 2 runs (6 atoms, 64 k-points, light settings): 34 s (bands at 27 k-points) and 44 s (bands at 20 k-points) on 16 vCPUs (AMD EPYC).", "BoltzTraP2, band interpolation and Boltzmann transport (6 atoms, 4 bands, 613 irreducible k-points): 26 s on 4 vCPUs (AMD EPYC).", "BoltzTraP2, band interpolation and search for valleys (6 atoms, 4 bands, 613 irreducible k-points): 23 s on 4 vCPUs (AMD EPYC).", "Together these used 43 vCPU-minutes."]}}